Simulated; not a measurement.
{"series": "A molecule breaks one of a surface atom's bonds (the etchant: H₂O; the surface: Ge(110), with one H on each top Ge atom; the site: 1; the bond: to *Ge (a back bond); the atom's end groups: (OH); the atom's bonds to the solid: 3)", "what_changes": "the proton's relay", "about": "These values are gathered from the members' own records, and the series may have further members that aren't given here. A pair of members is compared in the methods that have both. The methods disagree on it if two put it in opposite orders, each by more than any stated margin, and it's otherwise too close to tell if one is within that margin. Signs are counted likewise. A percentage is null where the mean size is within the margin. Agreement between methods doesn't show that they're right.", "quantities": [{"quantity": "the adsorption energy, in eV", "methods_and_checks": ["Plane-wave PAW DFT on slabs in VASP 6.6.1, with no zero-point terms. A learned potential proposed the structures, r²SCAN+rVV10 converged them, and any other method is a single point on those. Where 17 saddles from the same search were set against experiments, mostly for small molecules on silicon and metals, r²SCAN+rVV10's energy from the gas was off by 0.38 eV on average (70% of their mean size), and too low in 16. Against seven measured activation energies of eliminations from silanes, halodisilanes and germanes in the gas, r²SCAN+rVV10 with zero-point terms was off by 0.18 eV on average (8%), and missed our mark on the changes between like reactions (0.28 eV off, or about 100% of their mean size). On those molecules ωB97M-V (7%) and CCSD(T) (5%) met our marks. The highest step of one atom's removal didn't predict the measured activation energies of eight whole etches of Si and SiO₂, and missed our mark. Three of those, all by halogens or their atoms, had a stage for which no path to a stable product was found, and the other five were off by 0.8 eV on average (about 80%). These checks, and any counts of repeated searches, are from calculations in our DFT code, another code. The quickest 26 of 28 steps that were searched afresh in both codes had the same sort of outcome, though in one a search found only a part of the path. Their r²SCAN+rVV10 barriers and other energies differed by a mean 0.018 eV (under 2%), and by at most 0.05 eV but for two reaction energies (0.13 and 0.28 eV), whose searches probably found different products. The other 2 weren't compared. RPBE has no dispersion term, so can put a state that dispersion binds, as it does a large adsorbed molecule, far too high. The methods' agreement is therefore also counted without it. A value “on a cluster” is a hybrid's on the slab, corrected to the named method on a cluster that is cut from it, and so isn't independent of that hybrid's."], "members": [{"member": "H₂O", "note": "Its own record lists a doubt. On its path the second molecule reacts by itself, and relays no proton, and the first only takes its place afterwards.", "r²SCAN+rVV10": -0.89, "HSE06-D3(BJ)": -0.82, "rev-vdW-DF2": -0.82, "RPBE": -0.34, "ωB97M-V on a cluster": -0.8}, {"member": "NH₃", "note": "Its own record lists a doubt. Its path starts with one bond already parted, for which no saddle was located.", "r²SCAN+rVV10": -0.9, "HSE06-D3(BJ)": -0.85, "rev-vdW-DF2": -0.85, "RPBE": -0.34, "ωB97M-V on a cluster": -0.79}, {"member": "none", "note": "Its own record lists a doubt.", "r²SCAN+rVV10": -0.37, "HSE06-D3(BJ)": -0.34, "rev-vdW-DF2": -0.35, "RPBE": -0.11, "ωB97M-V on a cluster": -0.35}], "agreement": {"margin": 0.03, "all methods but RPBE and ωB97M-V on a cluster": {"on_each_member's_sign": {"agree": 3, "disagree": 0}, "on_each_pair's_order": {"agree": 2, "disagree": 0, "too_close_to_tell": 1}}, "all methods": {"on_each_member's_sign": {"agree": 3, "disagree": 0}, "on_each_pair's_order": {"agree": 2, "disagree": 0, "too_close_to_tell": 1}}, "HSE06-D3(BJ) against r²SCAN+rVV10": {"on_each_member's_sign": {"agree": 3, "disagree": 0}, "on_each_pair's_order": {"agree": 2, "disagree": 0, "too_close_to_tell": 1}, "mean_difference": 0.05, "mean_absolute_difference_as_percent_of_the_mean_size": 6.9, "mean_absolute_difference_in_changes_between_members_as_percent_of_their_mean_size": 7.5}, "rev-vdW-DF2 against r²SCAN+rVV10": {"on_each_member's_sign": {"agree": 3, "disagree": 0}, "on_each_pair's_order": {"agree": 2, "disagree": 0, "too_close_to_tell": 1}, "mean_difference": 0.0467, "mean_absolute_difference_as_percent_of_the_mean_size": 6.5, "mean_absolute_difference_in_changes_between_members_as_percent_of_their_mean_size": 9.4}, "RPBE against r²SCAN+rVV10": {"on_each_member's_sign": {"agree": 3, "disagree": 0}, "on_each_pair's_order": {"agree": 2, "disagree": 0, "too_close_to_tell": 1}, "mean_difference": 0.457, "mean_absolute_difference_as_percent_of_the_mean_size": 63.4, "mean_absolute_difference_in_changes_between_members_as_percent_of_their_mean_size": 56.6}, "ωB97M-V on a cluster against r²SCAN+rVV10": {"on_each_member's_sign": {"agree": 3, "disagree": 0}, "on_each_pair's_order": {"agree": 2, "disagree": 0, "too_close_to_tell": 1}, "mean_difference": 0.0733, "mean_absolute_difference_as_percent_of_the_mean_size": 10.2, "mean_absolute_difference_in_changes_between_members_as_percent_of_their_mean_size": 17.0}}}, {"quantity": "the reaction energy, in eV", "methods_and_checks": ["Plane-wave PAW DFT on slabs in VASP 6.6.1, with no zero-point terms. A learned potential proposed the structures, r²SCAN+rVV10 converged them, and any other method is a single point on those. Where 17 saddles from the same search were set against experiments, mostly for small molecules on silicon and metals, r²SCAN+rVV10's energy from the gas was off by 0.38 eV on average (70% of their mean size), and too low in 16. Against seven measured activation energies of eliminations from silanes, halodisilanes and germanes in the gas, r²SCAN+rVV10 with zero-point terms was off by 0.18 eV on average (8%), and missed our mark on the changes between like reactions (0.28 eV off, or about 100% of their mean size). On those molecules ωB97M-V (7%) and CCSD(T) (5%) met our marks. The highest step of one atom's removal didn't predict the measured activation energies of eight whole etches of Si and SiO₂, and missed our mark. Three of those, all by halogens or their atoms, had a stage for which no path to a stable product was found, and the other five were off by 0.8 eV on average (about 80%). These checks, and any counts of repeated searches, are from calculations in our DFT code, another code. The quickest 26 of 28 steps that were searched afresh in both codes had the same sort of outcome, though in one a search found only a part of the path. Their r²SCAN+rVV10 barriers and other energies differed by a mean 0.018 eV (under 2%), and by at most 0.05 eV but for two reaction energies (0.13 and 0.28 eV), whose searches probably found different products. The other 2 weren't compared. RPBE has no dispersion term, so can put a state that dispersion binds, as it does a large adsorbed molecule, far too high. The methods' agreement is therefore also counted without it. A value “on a cluster” is a hybrid's on the slab, corrected to the named method on a cluster that is cut from it, and so isn't independent of that hybrid's. A relay comes back unchanged, so it can't change this energy. Any differences here only show which forms of the surface and the product each case's search found."], "members": [{"member": "H₂O", "note": "Its own record lists a doubt. On its path the second molecule reacts by itself, and relays no proton, and the first only takes its place afterwards.", "r²SCAN+rVV10": 0.34, "HSE06-D3(BJ)": 0.49, "rev-vdW-DF2": 0.36, "RPBE": 0.58, "ωB97M-V on a cluster": 0.38}, {"member": "NH₃", "note": "Its own record lists a doubt.", "r²SCAN+rVV10": 0.3, "HSE06-D3(BJ)": 0.46, "rev-vdW-DF2": 0.31, "RPBE": 0.55, "ωB97M-V on a cluster": 0.34}, {"member": "none", "note": "Its own record lists a doubt.", "r²SCAN+rVV10": 0.3, "HSE06-D3(BJ)": 0.46, "rev-vdW-DF2": 0.31, "RPBE": 0.54, "ωB97M-V on a cluster": 0.35}], "agreement": {"margin": 0.03, "all methods but RPBE and ωB97M-V on a cluster": {"on_each_member's_sign": {"agree": 3, "disagree": 0}, "on_each_pair's_order": {"agree": 0, "disagree": 0, "too_close_to_tell": 3}}, "all methods": {"on_each_member's_sign": {"agree": 3, "disagree": 0}, "on_each_pair's_order": {"agree": 0, "disagree": 0, "too_close_to_tell": 3}}, "HSE06-D3(BJ) against r²SCAN+rVV10": {"on_each_member's_sign": {"agree": 3, "disagree": 0}, "on_each_pair's_order": {"agree": 0, "disagree": 0, "too_close_to_tell": 3}, "mean_difference": 0.157, "mean_absolute_difference_as_percent_of_the_mean_size": 50.0, "mean_absolute_difference_in_changes_between_members_as_percent_of_their_mean_size": null}, "rev-vdW-DF2 against r²SCAN+rVV10": {"on_each_member's_sign": {"agree": 3, "disagree": 0}, "on_each_pair's_order": {"agree": 2, "disagree": 0, "too_close_to_tell": 1}, "mean_difference": 0.0133, "mean_absolute_difference_as_percent_of_the_mean_size": 4.3, "mean_absolute_difference_in_changes_between_members_as_percent_of_their_mean_size": null}, "RPBE against r²SCAN+rVV10": {"on_each_member's_sign": {"agree": 3, "disagree": 0}, "on_each_pair's_order": {"agree": 1, "disagree": 0, "too_close_to_tell": 2}, "mean_difference": 0.243, "mean_absolute_difference_as_percent_of_the_mean_size": 77.7, "mean_absolute_difference_in_changes_between_members_as_percent_of_their_mean_size": null}, "ωB97M-V on a cluster against r²SCAN+rVV10": {"on_each_member's_sign": {"agree": 3, "disagree": 0}, "on_each_pair's_order": {"agree": 1, "disagree": 0, "too_close_to_tell": 2}, "mean_difference": 0.0433, "mean_absolute_difference_as_percent_of_the_mean_size": 13.8, "mean_absolute_difference_in_changes_between_members_as_percent_of_their_mean_size": null}}}]}